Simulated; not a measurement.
{"formula": "YGaGe", "space_group": "P3m1", "property": "Bader charges", "method": {"name": "r²SCAN, with Bader's analysis of the density", "program": "our DFT code", "known_error": "In our tests on over 100 crystals, our DFT code's and VASP's mean charges of an element differed by 0.01 e in the median, and by about 0.3 e at most, in perchlorates, where our DFT code's match a calculation with all the electrons."}, "notes": ["A Bader charge is not an oxidation state: in a salt it's usually smaller, and in an alloy it also counts how the atoms share the space.", "Our own script averages the atoms' charges, and gives any maximum of the density on a bond between two like atoms of a non-metal or metalloid to those atoms.", "Electrons between the atoms, as in an electride, count as an atom's unless the density has a maximum there."], "values": {"mean_charges_e": {"Y": 1.61, "Ga": -0.5, "Ge": -1.12}, "mean_basin_volumes_Å3": {"Y": 16.6, "Ga": 20.9, "Ge": 25.5}}, "structure": {"cell": {"a": 4.102, "c": 4.329}, "sites": [["Y", "1a", 0, 0, 0], ["Ga", "1b", "1/3", "2/3", 0.4035], ["Ge", "1c", "2/3", "1/3", 0.5804]], "relaxed_in": "r²SCAN", "starting_structure": "a calculated one from the Alexandria database"}, "ground_state": {"method": "r²SCAN", "program": "our DFT code", "energy_above_hull_meV_per_atom": 5, "magnetic_order": "none"}, "run_times": {"this_property": ["Our DFT code, r²SCAN single point with Bader charges (3 atoms, 3,840 k-points): 19 s on 4 vCPUs (AMD EPYC)."]}}